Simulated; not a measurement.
{"formula": "Li2ZnSiTe4", "space_group": "I-4", "property": "band gap", "method": {"name": "HSE06, without phonons or spin–orbit coupling, but for the values that name the coupling", "program": "dft", "known_error": "In our tests on 150 semiconductors to which it gave 1 to 4 eV, HSE06 missed the measured gap by 0.3 eV on average, and was up to about 1 eV too narrow in ionic ones."}, "notes": ["The change that spin–orbit coupling makes to the gap is from HSE06 made self-consistent with it.", "In our tests on 16 gaps under 4 eV, HSE06 with the coupling was 0.2 eV narrower than measured on average, and it can be 1 eV narrower in an ionic crystal.", "Coordinates of k are in the reciprocal axes of the conventional cell."], "values": {"band_gap_eV": 2.35, "gap_type": "indirect", "valence_top_at": "Γ", "conduction_bottom_at": "zone-boundary point k = (0, 0, 1)", "least_direct_gap_eV": 2.64, "least_direct_gap_at": "zone-boundary point k = (0.5, 0.5, 0)", "band_gap_with_spin_orbit_eV": 2.12, "least_direct_gap_with_spin_orbit_eV": 2.54}, "structure": {"cell": {"a": 6.333, "c": 11.489}, "sites": [["Li", "2a", 0, 0, 0], ["Li", "2c", 0, 0.5, 0.25], ["Zn", "2b", 0, 0, 0.5], ["Si", "2d", 0, 0.5, 0.75], ["Te", "8g", 0.227, 0.2631, 0.6258]], "relaxed_in": "r²SCAN+rVV10", "starting_structure": "a calculated one from the Alexandria database"}, "ground_state": {"method": "r²SCAN+rVV10", "program": "dft", "energy_above_hull_meV_per_atom": 3, "band_gap_eV": 1.9, "band_gap_with_spin_orbit_eV": 1.69, "magnetic_order": "none"}, "run_times": {"this_property": ["HSE06 single point with band energies (8 atoms, 4×4×4 k-mesh, bands at 2 k-points): 14 s on 16 vCPUs (Intel Xeon).", "HSE06 single point (8 atoms, 16 k-points): 9 s on 16 vCPUs (AMD EPYC).", "HSE06+SOC single point (8 atoms, 16 k-points): 24 s on 16 vCPUs (AMD EPYC).", "Together these used 13 vCPU-minutes."]}}